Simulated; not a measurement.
{"formula": "CsRbTlSb", "space_group": "Imm2", "property": "refractive index and optical absorption", "method": {"name": "r²SCAN with spin–orbit coupling, by independent particles, with the shift that would give HSE06's gap without the coupling, and without excitons, local fields or phonons", "program": "dft", "known_error": "In our tests it missed 15 measured gaps of compounds of Tl, Pb or Bi by 0.4 eV on average, mostly too low, and eight refractive indices were 4% too high."}, "notes": ["Each transition is smeared by 0.1 eV, which limits how well an onset is placed.", "The remaining notes are on the crystal's structure and ground state.", "With spin–orbit coupling a gap in r²SCAN+rVV10 is usually too narrow, so it needn't be nearer the real one than the gap without."], "caution": "Some of these results are doubtful; see the notes after them.", "structure": {"cell": {"a": 4.642, "b": 6.195, "c": 11.689}, "sites": [["Cs", "2a", 0, 0, 0], ["Rb", "2b", 0, 0.5, 0.1875], ["Tl", "2b", 0, 0.5, 0.767], ["Sb", "2a", 0, 0, 0.4279]], "relaxed_in": "r²SCAN+rVV10", "starting_structure": "a calculated one from the Alexandria database"}, "values": {"refractive_index_at_long_wavelengths": 3.33, "electronic_permittivity": 11.1, "refractive_index_at_589_nm": 2.68, "refractive_index_at_589_nm_by_polarisation": {"along a": 3.34, "along b": 2.13, "along c": 2.45}, "birefringence_at_long_wavelengths": 1.171, "birefringence_at_589_nm": 1.214, "abbe_number": null, "onset_of_direct_absorption_at_1_per_μm_eV": 0.68, "onset_above_band_gap_eV": 0.47, "onset_of_direct_absorption_at_10_per_μm_eV": 1.22, "direct_absorption_at_589_nm_per_μm": 21, "efficiency_of_an_ideal_solar_cell_0.5_μm_thick_by_direct_absorption_percent": 1.3}, "ground_state": {"method": "r²SCAN+rVV10", "program": "dft", "energy_above_hull_meV_per_atom": 11, "magnetic_order": "none"}, "notes_on_the_results": {"notes": ["Every transition is moved up by 0.18 eV, which without the coupling would make the least direct gap 0.96 eV, as in HSE06. The coupling narrows r²SCAN's least direct gap by 0.28 eV, to 0.50 eV, which the shift makes 0.68 eV. It narrows r²SCAN's band gap by 0.10 eV, and the same change turns the 0.31 eV in HSE06 into 0.20 eV.", "Some polarisation reaches 1 per μm at 0.68 eV, and at 1.01 eV all of them do, a spread of 0.33 eV. By axis, it is first reached at 0.79 eV along a, 1.01 eV along b and 0.68 eV along c.", "Up to 8 eV, the mean ε₂, smoothed by 0.1 eV, has peaks of 13 at 1.5 eV, 8.7 at 3.3 eV and 3.1 at 6.4 eV.", "Light of 589 nm lies above the direct gap, so the index there is the real part of a complex one, which we haven't tested and which can change fast with the wavelength. The mean index rises by 0.3525 from 656 to 486 nm, for an Abbe number of 4.8, which doesn't count, since the crystal absorbs at or near those wavelengths.", "Sunlight (AM1.5G) offers 69.0 mA/cm² above the band gap of 0.20 eV, of which a film 500 nm thick on a mirror, with no reflection at its front, absorbs 60.5 by direct transitions. With only the radiative loss of a perfect absorber with that gap, a film's efficiency would be 1.3%.", "Without the coupling, by the same functional and shift, absorption would reach 1 per μm at 0.96 eV, which is 0.65 eV above its band gap of 0.31 eV; the spread between polarisations would be 0.09 eV; at 589 nm the absorption would be 25 per μm and the index 2.70; a film's efficiency would be 3.6%.", "The coupling could be strong enough here to have inverted the bands, which this crystal's symmetry wouldn't show. If it has, this isn't an ordinary insulator's spectrum.", "The onsets share the error of HSE06's gap. In our tests on 27 semiconductors to which it gave under 1 eV, HSE06 missed the measured gap by 0.2 eV on average.", "The remaining notes are on the crystal's structure and ground state.", "In r²SCAN+rVV10, a gap as narrow as this crystal's is often half the real one, or less.", "Spin–orbit coupling takes the ground state's density of states at the Fermi level from 0.00 to 0.07 per eV per atom."]}, "run_times": {"this_property": ["r²SCAN single point, 2 runs (4 atoms): 5 s (240 k-points) and 6 s (48 k-points) on 4 vCPUs.", "r²SCAN single point with band energies, 4 runs (4 atoms, 135 k-points): from 8 s (bands at 47 k-points) to 15 s (bands at 51 k-points) on 4 vCPUs, summing to 46 s.", "HSE06 single point with band energies, 3 runs (4 atoms, 135 k-points): from 23 s (bands at 7 k-points) to 30 s (bands at 15 k-points) on 16 vCPUs (Intel Xeon), summing to 78 s.", "r²SCAN+SOC single point with band energies (4 atoms, 96 k-points, with a search for the band edges over many further k-points): 7 s on 16 vCPUs (AMD EPYC).", "r²SCAN+SOC ground state and band symmetries (4 atoms, 6×6×6 k-mesh): 26 s on 16 vCPUs (Intel Xeon).", "r²SCAN+SOC single point with independent-particle optics (4 atoms, 384 k-points, 10,368-point k-mesh for the optics, 104 bands): 8.3 min on 16 vCPUs (Intel Xeon).", "r²SCAN single point with independent-particle optics (4 atoms, 384 k-points, 10,368-point k-mesh for the optics, 52 bands): 98 s on 16 vCPUs (Intel Xeon).", "r²SCAN single point with independent-particle optics (4 atoms, 192 k-points, 96-point k-mesh for the optics, 52 bands, k·p interpolation between the k-points): 49 s on 4 vCPUs (Intel Xeon).", "Together these used 3.3 vCPU-hours."]}}